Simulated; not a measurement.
{"formula": "Rh2Pt6Cu", "space_group": "C2/m", "property": "relaxed structure and formation energy", "method": {"name": "r²SCAN", "program": "dft", "known_error": "On alloys and other crystals with few anions or none in our tests, it missed measured formation enthalpies by 0.05 eV per atom and volumes by 1.5% on average. Its competing phases and elements may have used any of our builds. Put on one zero, their energies agreed within 0.13 meV per atom in nine of ten, but about one magnetic run in fifty ended in another state."}, "notes": ["A learned potential took the relaxation's first steps, and DFT finished it. No distortion of lower symmetry was looked for, except any that an order of spins or orbitals brings, so the crystal may be unstable against one.", "The values with spin–orbit coupling rest on a further run, with no atom moved and the spins started along c. All the others leave it out.", "The hull is built from a list of measured and predicted phases of these elements, in the same method. Most of those were relaxed by a learned potential and then loosely by DFT, which in a few left the potential's cell as it was.", "In our tests the cohesive energies of 22 transition metals missed by 0.4 eV per atom on average, and a compound carries its elements' errors in proportion.", "The states at the Fermi level are averaged over about 0.1 eV.", "A label such as Pt1 counts that element's sites, in the structure's order.", "The formation energy is relative to fcc Rh, fcc Pt and fcc Cu.", "Our list of phases has no other structure of this formula, so none was compared.", "The magnetic orders were compared without spin–orbit coupling, which is strong on Rh, and can change which is lowest.", "r²SCAN can give a metal moments that are too large, or that the real one lacks, and can choose the wrong order."], "values": {"formation_energy_eV_per_atom": -0.047, "energy_above_hull_meV_per_atom": 31, "cohesive_energy_eV_per_atom": 5.48, "band_gap_eV": 0.0, "states_at_fermi_level_per_eV_per_atom": 1.15, "unenhanced_sommerfeld_coefficient_mJ_per_K2_per_mol_of_atoms": 2.72, "density_g_per_cm3": 18.15, "volume_Å3_per_atom": 14.63, "magnetic_order": "ferromagnetic", "kind_of_order_is_decided_in_this_method": true, "net_moment_μB_per_formula_unit": 3.25, "formation_energy_with_spin_orbit_eV_per_atom": -0.046, "band_gap_with_spin_orbit_eV": 0.0, "states_at_fermi_level_with_spin_orbit_per_eV_per_atom": 1.19, "dimensions_of_bonding": 3, "is_polar": false, "nearest_neighbours_Å": {"Pt–Cu": 2.68, "Pt–Pt": 2.69, "Rh–Pt": 2.69}, "neighbours": {"Rh": "10 Pt at 2.69 to 2.77 Å and 2 Cu at 2.73 Å [cuboctahedron]", "Pt1": "1 Cu at 2.68 Å, 3 Rh (2 at 2.72 and 1 at 2.74 Å) and 8 Pt at 2.72 to 2.90 Å [cuboctahedron]", "Pt2": "5 Pt (2 at 2.69, 2 at 2.72 and 1 at 2.80 Å), 4 Rh (1 at 2.69, 1 at 2.74 and 2 at 2.76 Å) and 3 Cu (2 at 2.73 and 1 at 2.74 Å) [cuboctahedron]", "Pt3": "9 Pt at 2.74 to 2.80 Å and 3 Rh (2 at 2.76 and 1 at 2.77 Å) [cuboctahedron]", "Cu": "8 Pt (2 at 2.68, 4 at 2.73 and 2 at 2.74 Å) and 4 Rh at 2.73 Å [cuboctahedron]"}, "shortest_distances_of_other_pairs_Å": {"Rh–Rh": 3.84, "Cu–Cu": 3.87}, "lowest_mixture_of_other_formulas": [{"formula": "Pt3Cu", "space_group": "Cmmm", "share_of_atoms": 0.444, "formation_energy_eV_per_atom": -0.141, "structure_is_from": "Alexandria"}, {"formula": "RhPt2", "space_group": "Immm", "share_of_atoms": 0.333, "formation_energy_eV_per_atom": -0.028, "structure_is_from": "Alexandria"}, {"formula": "RhPt", "space_group": "I4_1/amd", "share_of_atoms": 0.222, "formation_energy_eV_per_atom": -0.029, "structure_is_from": "Alexandria"}], "energy_above_that_mixture_meV_per_atom": 31}, "structure": {"cell": {"a": 8.688, "b": 3.869, "c": 8.262, "beta": 108.49}, "sites": [["Rh", "4i", 0.3351, 0, 0.7805], ["Pt", "4i", 0.0021, 0, 0.6764], ["Pt", "4i", 0.332, 0, 0.1053], ["Pt", "4i", 0.3332, 0, 0.4444], ["Cu", "2a", 0, 0, 0]], "relaxed_in": "r²SCAN", "before_relaxation": {"source": "a calculated one from the Alexandria database", "space_group": "C2/m", "cell": {"a": 8.754, "b": 3.908, "c": 8.328, "beta": 108.33}, "sites": [["Rh", "4i", 0.3361, 0, 0.7814], ["Pt", "4i", 0.0008, 0, 0.6764], ["Pt", "4i", 0.3308, 0, 0.1064], ["Pt", "4i", 0.3341, 0, 0.4447], ["Cu", "2a", 0, 0, 0]]}}, "run_times": {"relaxation_and_ground_state": ["The learned potential PET-MAD, first guess at the structure, which DFT may not use (9 atoms): 18 s on 4 vCPUs (AMD EPYC).", "r²SCAN single point, 2 runs (9 atoms): 14 s (72 k-points, spin-polarised) and 14 s (320 k-points, light settings) on 4 vCPUs (AMD EPYC).", "r²SCAN single point, 10 runs (spin-polarised): from 10 s (9 atoms, 320 k-points, light settings) to 63 s (18 atoms, 392 k-points) on 16 vCPUs, summing to 4.7 min.", "r²SCAN relaxation, 2 runs (spin-polarised): 21 s (9 atoms, 300 k-points, 5 steps) and 43 s (18 atoms, 150 k-points, 4 steps) on 16 vCPUs (AMD EPYC).", "r²SCAN single point, 7 runs (spin-polarised, light settings): from 69 s (9 atoms, 320 k-points) to 1.9 min (18 atoms, 200 k-points) on 16 vCPUs (AMD EPYC), summing to 12 min.", "r²SCAN single point with band energies (9 atoms, 784 k-points, bands at 482 k-points, spin-polarised): 36 s on 16 vCPUs (AMD EPYC).", "r²SCAN single point with density of states (9 atoms, 144 k-points, 1,152-point k-mesh for the density of states, spin-polarised): 22 s on 16 vCPUs (AMD EPYC).", "r²SCAN+SOC single point with density of states (9 atoms, 144 k-points, 1,152-point k-mesh for the density of states): 71 s on 16 vCPUs (AMD EPYC).", "Together these used 5.3 vCPU-hours."]}}